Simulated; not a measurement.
{"formula": "NaC3H2O3N3·H2O", "space_group": "P-1", "property": "Seebeck coefficient against doping and temperature", "of": {"carriers": "electrons"}, "method": {"name": "Boltzmann equation at a constant relaxation time, on r²SCAN's bands with spin–orbit coupling and without rVV10", "program": "The DFT code and BoltzTraP2 26.3.1", "known_error": "In our only tests with gaps over 1 eV in r²SCAN, on three oxides and TiCoSb, whose gaps reach 2.2 eV, it fell short of all 14 measured coefficients, typically by a third. Our checks add no k-points between the lines that a note describes, so a value can occasionally be off by several times what they show, above all where many bands cross near an edge, as in a supercell."}, "notes": ["Each mass is that of one parabolic band with as many electrons and the same conductivity or Seebeck coefficient.", "While one sign of carrier conducts, the coefficient depends on how the relaxation time changes with energy, and not on its length. The second set of values has scattering in proportion to the density of states, which in doped crystals missed measurements by more, nearly always falling short, and sometimes had the wrong sign.", "The highest power factor is sought among the dopings of 10¹⁷ to 10²¹ per cm³ that give the coefficient the carriers' own sign, and leave the Fermi level within 0.5 eV of the gap.", "Doping only moves the Fermi level in the static crystal's bands, which is crude at 10²¹ per cm³. Phonon drag and polarons are left out, and whether the crystal can be so doped or so heated isn't calculated.", "The remaining notes are on the crystal's structure and ground state.", "The gap in r²SCAN+rVV10 is typically 20 to 30% too narrow, by our tests."], "caution": "Some of these results are doubtful; see the notes after them.", "values": {"net_doping_per_cm3": [1e+18, 1e+19, 1e+20, 1e+21], "seebeck_coefficient_microvolt_per_K": {"300 K": [-693, -494, -295, -93], "600 K": [-741, -543, -344, -145], "900 K": [-777, -579, -380, -183]}, "seebeck_coefficient_with_scattering_by_density_of_states_microvolt_per_K": {"300 K": [-700, -502, -303, -94], "600 K": [-732, -534, -334, -127], "900 K": [-761, -563, -364, -163]}, "seebeck_coefficient_by_axis_microvolt_per_K": {"best conducting": {"300 K": [-699, -500, -301, -92], "600 K": [-736, -537, -338, -135], "900 K": [-768, -570, -371, -173]}, "second": {"300 K": [-672, -474, -275, -99], "600 K": [-762, -564, -366, -183], "900 K": [-806, -608, -410, -216]}, "third": {"300 K": [-660, -461, -263, -92], "600 K": [-756, -558, -361, -180], "900 K": [-802, -604, -406, -212]}}, "conductivity_over_relaxation_time_1e18_per_ohm_m_s": {"300 K": [0.0042, 0.042, 0.42, 3.6], "600 K": [0.0031, 0.031, 0.31, 2.6], "900 K": [0.0023, 0.023, 0.23, 2.0]}, "conductivity_over_relaxation_time_by_axis_1e18_per_ohm_m_s": {"best conducting": {"300 K": [0.01, 0.1, 1.0, 9.1], "600 K": [0.0074, 0.074, 0.73, 6.2], "900 K": [0.0053, 0.053, 0.52, 4.5]}, "second": {"300 K": [0.0024, 0.024, 0.23, 1.7], "600 K": [0.0018, 0.018, 0.17, 1.6], "900 K": [0.0015, 0.015, 0.15, 1.4]}, "third": {"300 K": [0.00028, 0.0028, 0.026, 0.17], "600 K": [0.00019, 0.0019, 0.019, 0.16], "900 K": [0.00015, 0.0015, 0.015, 0.14]}}, "fermi_level_above_the_conduction_band_bottom_eV": {"300 K": [-0.16, -0.1, -0.04, 0.05], "600 K": [-0.36, -0.24, -0.12, 0.02], "900 K": [-0.58, -0.41, -0.22, -0.03]}, "conductivity_mass_in_electron_masses": {"300 K": [6.7, 6.7, 6.7, 7.8], "600 K": [9.1, 9.1, 9.2, 11], "900 K": [12, 12, 12, 14]}, "seebeck_mass_in_electron_masses": {"300 K": [4.7, 4.7, 4.6, 3.3], "600 K": [3.4, 3.4, 3.4, 2.9], "900 K": [3.0, 3.0, 3.0, 2.8]}, "highest_power_factor_over_relaxation_time_1e10_W_per_m_K2_s": {"300 K": 4.9, "600 K": 6.1, "900 K": 6.7}, "doping_at_that_power_factor_per_cm3": {"300 K": 4e+20, "600 K": 6e+20, "900 K": 9e+20}, "seebeck_coefficient_at_that_power_factor_microvolt_per_K": {"300 K": -185, "600 K": -191, "900 K": -193}, "gap_of_these_bands_eV": 5.17}, "structure": {"cell": {"a": 3.474, "b": 9.087, "c": 9.129, "alpha": 91.43, "beta": 100.48, "gamma": 91.43}, "sites": [["Na", "2i", 0.1708, 0.3786, 0.3697], ["C", "2i", 0.1945, 0.9934, 0.3028], ["C", "2i", 0.2491, 0.7309, 0.3431], ["C", "2i", 0.3859, 0.8227, 0.1233], ["O", "2i", 0.1244, 0.1184, 0.346], ["O", "2i", 0.2297, 0.6328, 0.4349], ["O", "2i", 0.3999, 0.5825, 0.7946], ["O", "2i", 0.492, 0.8097, 0.0009], ["N", "2i", 0.1613, 0.8726, 0.3852], ["N", "2i", 0.3094, 0.9644, 0.1712], ["N", "2i", 0.3528, 0.7078, 0.2104], ["H", "2i", 0.0749, 0.8839, 0.4869], ["H", "2i", 0.3633, 0.0515, 0.1059], ["H", "2i", 0.4831, 0.4821, 0.8189], ["H", "2i", 0.451, 0.6443, 0.8854]], "relaxed_in": "r²SCAN+rVV10", "starting_structure": "a measured one from the Crystallography Open Database"}, "ground_state": {"method": "r²SCAN+rVV10", "program": "dft", "energy_above_hull_meV_per_atom": 5, "magnetic_order": "none"}, "notes_on_the_results": {"notes": ["The electrons are so heavy that they may hop rather than move in bands, which the calculation assumes.", "The bands have a gap of 5.17 eV, against a gap of 5.17 eV without spin–orbit coupling.", "Within 0.3 eV of their bottom, the conduction bands have minima at the zone-boundary point k = (0, 0.5, 0) (one valley), at the zone-boundary point k = (0.5, 0, −0.5) (one valley, 0.12 eV higher) and at the zone-boundary point k = (0, 0, 0.5) (one valley, 0.17 eV higher). Here k is in the reciprocal axes of the conventional cell. Valleys with a barrier of under 15 meV between them count as one. Where two bands cross, the interpolation can make the crossing look like a valley.", "The sums count the calculated bands' states within 1.2 eV of the band edges, with BoltzTraP2's limit on the Fermi function's argument (fd._FD_XMAX) set to 60. For the second set, our script finds the mean squared velocity at each energy in bins of 0.005 meV, on up to eight randomly shifted k-meshes.", "BoltzTraP2 interpolated the bands from 292 k-points that symmetry leaves distinct, and misses further points near the edges by about 1 meV. The crystal's lattice planes lie up to 9.1 Å apart, so each k-point near a band edge was put on a line of 12 across the zone, at right angles to those planes. As a check, the sums were repeated with lines of half as many, and with a Fourier series that is smoother from one line to the next, each time with other random shifts. That changes the given tables of Seebeck coefficients and conductivities by 2% or less, with a coefficient's size taken as at least 86 μV/K and at most 500.", "The values without an axis are for grains of all orientations side by side. In so low a symmetry the axes are the conductivity's principal ones, which are found anew at each doping and temperature. It can conduct under 5% as well along the third as it does at best, so the coefficient there is of little use.", "The remaining notes are on the crystal's structure and ground state.", "Its volume ends 5% smaller than in the measured structure from which it began. The calculation leaves out thermal and zero-point expansion."]}, "run_times": {"this_property": ["r²SCAN single point, 2 runs (30 atoms): 7 s (40 k-points) and 12 s (144 k-points) on 16 vCPUs (AMD EPYC).", "r²SCAN single point with band energies, 2 runs (30 atoms, 40 k-points): 12 s (bands at 45 k-points) and 25 s (bands at 102 k-points) on 16 vCPUs (AMD EPYC).", "r²SCAN+SOC single point with band energies, 2 runs (30 atoms, 40 k-points): 19 s (bands at 36 k-points) and 33 s (bands at 74 k-points) on 16 vCPUs (AMD EPYC).", "r²SCAN+SOC single point with band energies (30 atoms, 40 k-points, bands at 224 k-points): 1.9 min on 16 vCPUs (Intel Xeon).", "BoltzTraP2, band interpolation and Boltzmann transport, 3 runs (30 atoms, 19 bands): from 23 s (148 irreducible k-points) to 33 s (292 irreducible k-points) on 4 vCPUs (Intel Xeon), summing to 82 s.", "BoltzTraP2, band interpolation and search for valleys (30 atoms, 19 bands, 74 irreducible k-points): 2 s on 4 vCPUs (Intel Xeon).", "Together these used 64 vCPU-minutes."]}}